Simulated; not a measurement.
{"formula": "Nd2CuO4", "space_group": "I4/mmm", "property": "relaxed structure and ground state", "method": {"name": "B3LYP", "program": "our DFT code", "in_general": "The crystal is relaxed with density functional theory in our DFT code, a plane-wave PAW code, using B3LYP, a hybrid functional that was fitted to molecules, with a fifth of exact exchange, with spin. DFT starts from a learned potential's guess (PET-MAD or PET-OMat) where that lies near the starting structure, and from the starting structure too where the guess goes far. A few collinear magnetic orders are tried wherever a moment survives, and the relaxation keeps the starting symmetry unless such an order lowers it. All this is at 0 K, for perfectly ordered crystals, without zero-point energy, spin–orbit coupling, a Hubbard U or long-range dispersion forces. Here r²SCAN relaxes each crystal first and searches its magnetic orders. B3LYP then relaxes it again on a coarser k-mesh, and its energy is corrected to the usual mesh by the change that r²SCAN shows between the two. In HSE06, where we tested it, that leaves an error of about 2 meV per atom in an insulator, and up to 20 in a metal. Where both functionals give a crystal no moments and a gap of over 0.15 eV, and r²SCAN shows that the coarser mesh displaces its structure, that is corrected in the same way.", "caveats": ["Holding 4f in the core can leave false steps in formation energy against La and Lu, which keep it in the valence. We haven't measured them in B3LYP. A frozen 4f shell overstates the lanthanides' contraction. In our r²SCAN tests against measured cells, insulators' volumes were typically 2% too large with Pr or Nd and 1 to 2% too small with Dy to Tm, against 0.5% too large with Y, La or Lu.", "Our PAW files hold the 4f electrons of Nd in the core, as those of a trivalent ion, so its 4f moments and levels are left out unless a method treats that shell by name."]}, "notes": ["Nd is calculated as trivalent, with its 4f electrons held in the core, so their moment and levels are left out. Its PAW file is pslibrary's, regenerated by Quantum ESPRESSO 7.5's atomic code with an added f projector that was set by agreement with VASP.", "Holding 4f in the core can leave false steps in formation energy against La and Lu, which keep it in the valence. We haven't measured them in B3LYP. A frozen 4f shell overstates the lanthanides' contraction. In our r²SCAN tests against measured cells, insulators' volumes were typically 2% too large with Pr or Nd and 1 to 2% too small with Dy to Tm, against 0.5% too large with Y, La or Lu."], "structure": {"cell": {"a": 3.991, "c": 12.395}, "sites": [["Nd", "4e", 0, 0, 0.3503], ["Cu", "2a", 0, 0, 0], ["O", "4c", 0, 0.5, 0], ["O", "4d", 0, 0.5, 0.25]], "relaxed_in": "B3LYP", "starting_structure": "a measured one from the Crystallography Open Database", "before_relaxation": {"space_group": "I4/mmm", "cell": {"a": 3.949, "c": 12.187}, "sites": [["Nd", "4e", 0, 0, 0.3511], ["Cu", "2a", 0, 0, 0], ["O", "4c", 0, 0.5, 0], ["O", "4d", 0, 0.5, 0.25]]}}, "values": {"volume_Å3_per_atom": 14.1, "density_g_per_cm3": 7.0, "formation_energy_eV_per_atom": -2.818, "band_gap_eV": 2.17, "least_direct_gap_eV": 2.7, "magnetic_order_without_4f_moments": "antiferromagnetic", "net_spin_moment_without_4f_moments_μB_per_formula_unit": 0.0, "largest_atomic_spin_moment_without_4f_moments_μB": 0.61}, "measured": ["Measured at 293 K: a = 3.949 Å and c = 12.187 Å (Makarova et al., Acta Crystallographica B, 1996; COD 2101454). The relaxed volume is 3.9% larger. In the measured cell, the relaxed fractional coordinates put every atom within 0.01 Å of its measured place."], "notes_on_the_results": {"notes": ["Relaxed Nd₂CuO₄: space group I4/mmm, 7 atoms in the primitive cell, 14.10 Å³ per atom, 7.00 g/cm³", "Neighbours: Nd has 8 O (4 at 2.35 and 4 at 2.72 Å) [NdO₈ cube]. Cu has 4 O at 2.00 Å [CuO₄ square]. O1 has 2 Cu at 2.00 Å (180° apart) and 4 Nd at 2.72 Å. O2 has 4 Nd at 2.35 Å. The shortest Nd–Cu distance is 3.38 Å, Nd–Nd 3.71 Å and Cu–Cu 3.99 Å.", "Formation energy: −2.818 eV per atom, from double hcp Nd (space group P6_3/mmc), fcc Cu (space group Fm-3m) and O₂ molecules.", "Magnetism: antiferromagnetic, with no net moment. Spins are opposed in all of the Cu–Cu pairs at 3.99 Å and in none at 5.64 Å. The spins form alternating (110) layers, 2.8 Å apart. The pairs that O bridges at over 140° are Cu–O–Cu at 3.99 Å (180°), all opposed. The moments within atomic spheres, whose radii are about 0.4 of each atom's shortest bond and so grow with it, are Cu ±0.61 μB. Nd's 4f moment is left out, since its 4f electrons are held in the core. r²SCAN searched the magnetic orders from five collinear starts, and its best with opposed spins was then relaxed in B3LYP, as were parallel spins. In B3LYP it lies 256 meV per Cu below them. Only one of the two has a gap, so they may differ in the state of their orbitals and not just in the coupling of their spins. Their moments differ in size, with 0.34 μB on an atom of Cu for parallel spins and 0.61 for opposed, so they may differ in their spin state too. So that difference isn't given as the energy between orders. In r²SCAN itself, the best order with opposed spins lies 44 meV per Cu below parallel spins.", "r²SCAN had relaxed the crystal to 13.67 Å³ per atom.", "Band gap (B3LYP): 2.17 eV, indirect. The least direct gap is 2.70 eV. That is in the zone of the magnetic cell, which is twice as large as the crystal's primitive cell and folds its bands. On this structure r²SCAN's gap is 0.25 eV, and its least direct gap is 0.78 eV."]}, "run_times": {"this_calculation": ["Our DFT code, r²SCAN single point, 11 runs: from 7 s (7 atoms, 288 k-points, light settings) to 50 s (14 atoms, 128 k-points, spin-polarised, light settings) on 4 vCPUs, summing to 4.5 min.", "Our DFT code, r²SCAN single point, 8 runs (14 atoms, spin-polarised): from 12 s to 83 s (both of those: 200 k-points) on 16 vCPUs, summing to 6.3 min.", "Our DFT code, r²SCAN relaxation, 4 runs (spin-polarised): from 78 s to 5.1 min (both of those: 7 atoms, 400 k-points, 7 steps) on 16 vCPUs (Intel Xeon), summing to 12 min.", "Our DFT code, r²SCAN relaxation, with its SCF unconverged (7 atoms, 400 k-points, spin-polarised): 66 s on 16 vCPUs (Intel Xeon).", "Our DFT code, B3LYP single point, 8 runs: from 44 s (7 atoms, 128 k-points) to 5.8 min (14 atoms, 64 k-points, spin-polarised) on 16 vCPUs, summing to 26 min.", "Our DFT code, PBEsol+U single point, 3 runs (14 atoms, 3×3×3 k-mesh, spin-polarised): 6 to 10 s each on 4 vCPUs (AMD EPYC), summing to 23 s.", "Our DFT code, PBEsol+U search for the lowest filling of the orbitals (14 atoms, 3×3×3 k-mesh, spin-polarised, light settings): 10 s on 4 vCPUs (AMD EPYC).", "Our DFT code, B3LYP single point, with its SCF unconverged, 2 runs (14 atoms, 64 k-points, spin-polarised): 1.9 to 2.0 min each on 16 vCPUs.", "Our DFT code, B3LYP relaxation, 2 runs (14 atoms, 64 k-points, spin-polarised, 7 steps): 16 to 25 min each on 16 vCPUs (Intel Xeon).", "Our DFT code, r²SCAN single point with band energies, 3 runs (14 atoms, 200 k-points, spin-polarised): from 12 s (bands at 65 k-points) to 17 s (bands at 61 k-points) on 16 vCPUs (AMD EPYC), summing to 46 s.", "Our DFT code, B3LYP single point with band energies (14 atoms, 36 k-points, bands at 5 k-points, spin-polarised): 2.7 min on 16 vCPUs (AMD EPYC).", "Together these used 25 vCPU-hours."]}}